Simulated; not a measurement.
{"series": "Reduction of W(V) with 3 × fluoride, at a net charge of q, to W(IV), with no proton", "what_changes": "the net charge q, by protons", "about": "These values are gathered from the members' own records, and the series may have further members that aren't given here. A pair of members is compared in the methods that have both. The methods disagree on it if two put it in opposite orders, each by more than any stated margin, and it's otherwise too close to tell if one is within that margin. Signs are counted likewise. A percentage is null where the mean size is within the margin. Agreement between methods doesn't show that they're right.", "quantities": [{"quantity": "standard potential against the hydrogen electrode, in V, with 12 outer waters", "methods_and_checks": ["Single points in def2-TZVPD and SMD water, with any CCSD(T) in a local approximation (DLPNO) and near its basis limit, on B3LYP-D4's structures and vibrations of the lowest forms that a learned potential proposed, at 25 °C. Any CCSD(T) has ωB97M-V's outer waters. All methods share their arrangements, which scatter by about 6 kJ/mol a solute, so small differences between members may be chance. Against 76 potentials that were measured, or follow from measured constants, ωB97M-V's values with 12 outer waters were 0.20 V off on average (34% of their mean size), with a mean error of +0.12. The other methods' average misses were: PBE0-D3(BJ) 0.19, r²SCAN-D4 0.31, CCSD(T) 0.08 (on 12). Between like-charged cases that differ only in the ion or the ligand, the 104 changes were off by 35% of their measured mean size, and 96% of the 83 of 0.2 V or more had the right sign. Within one oxidation state, the 46 changes were off by 14% of their measured mean size, and 100% of the 35 of 0.2 V or more had the right sign. The check of ωB97M-V, whose marks were 0.3 V, 50% and 85%, was passed."], "members": [{"member": "q = 0", "note": "[WOF₃(H₂O)₂] + e⁻ ⇌ [WF₃(OH)₂(H₂O)]⁻. Its record lists a doubt.", "ωB97M-V": -0.84, "PBE0-D3(BJ)": -0.8, "r²SCAN-D4": -1.05}, {"member": "q = −1", "note": "[WOF₃(OH)(H₂O)]⁻ + e⁻ ⇌ [WF₃(OH)₃]²⁻.", "ωB97M-V": -1.18, "PBE0-D3(BJ)": -1.2, "r²SCAN-D4": -1.4}], "agreement": {"margin": 0.05, "all methods": {"on_each_member's_sign": {"agree": 2, "disagree": 0}, "on_each_pair's_order": {"agree": 1, "disagree": 0}}, "PBE0-D3(BJ) against ωB97M-V": {"on_each_member's_sign": {"agree": 2, "disagree": 0}, "on_each_pair's_order": {"agree": 1, "disagree": 0}, "mean_difference": 0.01, "mean_absolute_difference_as_percent_of_the_mean_size": 3.0, "mean_absolute_difference_in_changes_between_members_as_percent_of_their_mean_size": 17.6}, "r²SCAN-D4 against ωB97M-V": {"on_each_member's_sign": {"agree": 2, "disagree": 0}, "on_each_pair's_order": {"agree": 1, "disagree": 0}, "mean_difference": -0.215, "mean_absolute_difference_as_percent_of_the_mean_size": 21.3, "mean_absolute_difference_in_changes_between_members_as_percent_of_their_mean_size": 2.9}}}, {"quantity": "standard potential against the hydrogen electrode, in V, with no outer waters", "methods_and_checks": ["Single points in def2-TZVPD and SMD water, with any CCSD(T) in a local approximation (DLPNO) and near its basis limit, on B3LYP-D4's structures and vibrations of the lowest forms that a learned potential proposed, at 25 °C. Each species' form was chosen by ωB97M-V, allowing for outer waters, and so needn't be its lowest without them, or in another method. Against 76 potentials that were measured, or follow from measured constants, ωB97M-V's values with no outer waters were 0.47 V off on average (83% of their mean size), with a mean error of +0.43. The other methods' average misses were: PBE0-D3(BJ) 0.36, r²SCAN-D4 0.27, LC-ωPBE-D3(BJ) 0.44, CCSD(T) 0.29 (on 12). Between like-charged cases that differ only in the ion or the ligand, the 104 changes were off by 29% of their measured mean size, and 99% of the 83 of 0.2 V or more had the right sign. Within one oxidation state, the 46 changes were off by 18% of their measured mean size, and 100% of the 35 of 0.2 V or more had the right sign. The check of ωB97M-V, whose marks were 0.3 V, 50% and 85%, was missed."], "members": [{"member": "q = 0", "note": "[WOF₃(H₂O)₂] + e⁻ ⇌ [WF₃(OH)₂(H₂O)]⁻. Its record lists a doubt.", "ωB97M-V": -0.86, "PBE0-D3(BJ)": -1.07, "r²SCAN-D4": -1.24, "LC-ωPBE-D3(BJ)": -0.94}, {"member": "q = −1", "note": "[WOF₃(OH)(H₂O)]⁻ + e⁻ ⇌ [WF₃(OH)₃]²⁻.", "ωB97M-V": -1.4, "PBE0-D3(BJ)": -1.63, "r²SCAN-D4": -1.8, "LC-ωPBE-D3(BJ)": -1.48}], "agreement": {"margin": 0.05, "all methods": {"on_each_member's_sign": {"agree": 2, "disagree": 0}, "on_each_pair's_order": {"agree": 1, "disagree": 0}}, "PBE0-D3(BJ) against ωB97M-V": {"on_each_member's_sign": {"agree": 2, "disagree": 0}, "on_each_pair's_order": {"agree": 1, "disagree": 0}, "mean_difference": -0.22, "mean_absolute_difference_as_percent_of_the_mean_size": 19.5, "mean_absolute_difference_in_changes_between_members_as_percent_of_their_mean_size": 3.7}, "r²SCAN-D4 against ωB97M-V": {"on_each_member's_sign": {"agree": 2, "disagree": 0}, "on_each_pair's_order": {"agree": 1, "disagree": 0}, "mean_difference": -0.39, "mean_absolute_difference_as_percent_of_the_mean_size": 34.5, "mean_absolute_difference_in_changes_between_members_as_percent_of_their_mean_size": 3.7}, "LC-ωPBE-D3(BJ) against ωB97M-V": {"on_each_member's_sign": {"agree": 2, "disagree": 0}, "on_each_pair's_order": {"agree": 1, "disagree": 0}, "mean_difference": -0.08, "mean_absolute_difference_as_percent_of_the_mean_size": 7.1, "mean_absolute_difference_in_changes_between_members_as_percent_of_their_mean_size": 0.0}}}]}